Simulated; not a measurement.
{"material": "amorphous Ti₀.₉Nb₀.₁O₂.₀₅ on GaN", "family": "amorphous insulators on GaN and silicon carbide", "design": {"channel": "GaN", "host": "Ti", "guest": "Nb", "share": 0.1, "nitrogen": 0}, "what": "one periodic stack of amorphous Ti₀.₉Nb₀.₁O₂.₀₅ and GaN(0001), with two interfaces", "formula": "Ga120Nb4Ti32H18N120O83", "method": "Quenched from the melt with the learned potential PET-MAD, and partly relaxed in r²SCAN with the channel's inner planes held. The barriers use this stack's line-up, HSE06 edges for the channel, and dielectric-dependent PBE0 edges for the vibrating glass. The channel is two mirrored halves, whose backs are capped with hydrogen and face each other across a gap.", "check_against_measurements": {"summary": "Barriers for holes were compared with 18 photoemission values from three groups, mostly of simple oxides on GaN. A change of insulator within one group's values was 0.63 eV off, against 1.03 eV for predicting no change, but among the metal oxides alone it was hardly better than predicting no change. Barriers for electrons failed the same check (1.6 eV off, no better than no change), and oxynitrides, the interface's own dipole and the other properties are unchecked.", "properties": {"barrier for holes": {"bar": "missed, with an error in a change of 0.63 eV, where 0.5 was allowed and predicting no change gives 1.03", "least_change_taken_as_resolved": "0.65 eV"}}, "failed": {"barrier for electrons": "an error in a change of 1.63 eV, against a bar of 0.50 and 1.60 for predicting no change"}}, "known_limit": "Against 12 measured cases on GaN and SiC, ten of this method's conduction edges were within about 0.8 eV, as often high as low. MgO's was about 3 eV too low, and that of an oxide of Al and Ti 1.5 eV too high. So a change in the barrier for electrons between insulators was no better than predicting none.", "caveats": ["By our own rule, a cell is partly crystallised if its cations' strongest Bragg peak is over half a perfect crystal's. Glassy ones have 0.15 to 0.4 of it, and some lie between.", "The hybrid's gaps of these glasses can miss those of real films by about 2 eV either way. Silica's is 9.9 eV against a measured 8.9 (Afanas'ev and Stesmans, 2000), and MgO's barriers on GaN are 2.3 eV for holes and 0.1 for electrons, against a measured 1.2 and 2.8 (Supardan and colleagues, 2019)."], "against_photoemission": "This very pair wasn't compared. In the check's TiO₂ on GaN, the insulator's conduction edge over the channel's valence edge is 0.53 eV above one group's measured value, and the barrier for holes is 0.34 eV above one group's measured value. This design may miss by another amount.", "quench_ps": 13.8, "partly_crystallised": false, "strongest_bragg_peak_of_the_cations": 0.262, "barriers_ev": {"electrons": 0.51, "holes": 0.989}, "r2scan_gap_at_one_k_point_ev": 2.405, "largest_force_left_ev_angstrom": 0.11, "structure_from_learned_potential": {"lattice_angstrom": [[9.567, 5.524, 0.0], [-9.567, 5.524, 0.0], [0.0, 0.0, 46.779]], "sites_fractional": [["Ga", 0.9954, 0.4987, 0.5986], ["Ga", 0.1603, 0.8291, 0.5994], ["Ga", 0.996, 0.0005, 0.599], ["Ga", 0.1605, 0.3304, 0.5988], ["Ga", 0.3291, 0.6628, 0.5955], ["Ga", 0.3337, 0.1686, 0.6005], ["Ga", 0.4922, 0.4982, 0.5988], ["Ga", 0.6614, 0.8341, 0.598], ["Ga", 0.4879, 0.9905, 0.6021], ["Ga", 0.6595, 0.3309, 0.6015], ["Ga", 0.8248, 0.6646, 0.6031], ["Ga", 0.8283, 0.1657, 0.6006], ["N", 0.1603, 0.6635, 0.5846], ["N", 0.327, 0.9984, 0.5867], ["N", 0.1659, 0.1659, 0.5863], ["N", 0.3258, 0.4937, 0.5844], ["N", 0.4954, 0.8325, 0.5849], ["N", 0.4991, 0.3354, 0.5859], ["N", 0.6623, 0.6654, 0.5863], ["N", 0.8292, 0.0011, 0.5859], ["N", 0.6577, 0.1605, 0.5882], ["N", 0.8263, 0.5002, 0.5872], ["N", 0.9921, 0.8302, 0.5878], ["N", 0.9944, 0.3301, 0.5856], ["Ga", 0.1652, 0.6661, 0.5435], ["Ga", 0.333, 0.0, 0.5448], ["Ga", 0.1674, 0.1668, 0.5444], ["Ga", 0.3326, 0.4986, 0.5433], ["Ga", 0.5, 0.8344, 0.5437], ["Ga", 0.5004, 0.3336, 0.5445], ["Ga", 0.6668, 0.6662, 0.5446], ["Ga", 0.8329, 0.0007, 0.5442], ["Ga", 0.6652, 0.1656, 0.5454], ["Ga", 0.8316, 0.5003, 0.5451], ["Ga", 0.9983, 0.8322, 0.545], ["Ga", 0.9993, 0.3328, 0.5441], ["N", 0.0, 0.5, 0.5306], ["N", 0.1667, 0.8333, 0.5306], ["N", 0.0, 0.0, 0.5306], ["N", 0.1667, 0.3333, 0.5306], ["N", 0.3333, 0.6667, 0.5306], ["N", 0.3333, 0.1667, 0.5306], ["N", 0.5, 0.5, 0.5306], ["N", 0.6667, 0.8333, 0.5306], ["N", 0.5, 0.0, 0.5306], ["N", 0.6667, 0.3333, 0.5306], ["N", 0.8333, 0.6667, 0.5306], ["N", 0.8333, 0.1667, 0.5306], ["Ga", 0.0, 0.5, 0.4888], ["Ga", 0.1667, 0.8333, 0.4888], ["Ga", 0.0, 0.0, 0.4888], ["Ga", 0.1667, 0.3333, 0.4888], ["Ga", 0.3333, 0.6667, 0.4888], ["Ga", 0.3333, 0.1667, 0.4888], ["Ga", 0.5, 0.5, 0.4888], ["Ga", 0.6667, 0.8333, 0.4888], ["Ga", 0.5, 0.0, 0.4888], ["Ga", 0.6667, 0.3333, 0.4888], ["Ga", 0.8333, 0.6667, 0.4888], ["Ga", 0.8333, 0.1667, 0.4888], ["N", 0.1667, 0.6667, 0.4751], ["N", 0.3333, 1.0, 0.4751], ["N", 0.1667, 0.1667, 0.4751], ["N", 0.3333, 0.5, 0.4751], ["N", 0.5, 0.8333, 0.4751], ["N", 0.5, 0.3333, 0.4751], ["N", 0.6667, 0.6667, 0.4751], ["N", 0.8333, 1.0, 0.4751], ["N", 0.6667, 0.1667, 0.4751], ["N", 0.8333, 0.5, 0.4751], ["N", 0.0, 0.8333, 0.4751], ["N", 1.0, 0.3333, 0.4751], ["Ga", 0.1667, 0.6667, 0.4332], ["Ga", 0.3333, 1.0, 0.4332], ["Ga", 0.1667, 0.1667, 0.4332], ["Ga", 0.3333, 0.5, 0.4332], ["Ga", 0.5, 0.8333, 0.4332], ["Ga", 0.5, 0.3333, 0.4332], ["Ga", 0.6667, 0.6667, 0.4332], ["Ga", 0.8333, 1.0, 0.4332], ["Ga", 0.6667, 0.1667, 0.4332], ["Ga", 0.8333, 0.5, 0.4332], ["Ga", 0.0, 0.8333, 0.4332], ["Ga", 1.0, 0.3333, 0.4332], ["N", 0.0, 0.5, 0.4196], ["N", 0.1667, 0.8333, 0.4196], ["N", 0.0, 0.0, 0.4196], ["N", 0.1667, 0.3333, 0.4196], ["N", 0.3333, 0.6667, 0.4196], ["N", 0.3333, 0.1667, 0.4196], ["N", 0.5, 0.5, 0.4196], ["N", 0.6667, 0.8333, 0.4196], ["N", 0.5, 0.0, 0.4196], ["N", 0.6667, 0.3333, 0.4196], ["N", 0.8333, 0.6667, 0.4196], ["N", 0.8333, 0.1667, 0.4196], ["Ga", 0.0, 0.5, 0.3777], ["Ga", 0.1667, 0.8333, 0.3777], ["Ga", 0.0, 0.0, 0.3777], ["Ga", 0.1667, 0.3333, 0.3777], ["Ga", 0.3333, 0.6667, 0.3777], ["Ga", 0.3333, 0.1667, 0.3777], ["Ga", 0.5, 0.5, 0.3777], ["Ga", 0.6667, 0.8333, 0.3777], ["Ga", 0.5, 0.0, 0.3777], ["Ga", 0.6667, 0.3333, 0.3777], ["Ga", 0.8333, 0.6667, 0.3777], ["Ga", 0.8333, 0.1667, 0.3777], ["N", 0.1667, 0.6667, 0.364], ["N", 0.3333, 1.0, 0.364], ["N", 0.1667, 0.1667, 0.364], ["N", 0.3333, 0.5, 0.364], ["N", 0.5, 0.8333, 0.364], ["N", 0.5, 0.3333, 0.364], ["N", 0.6667, 0.6667, 0.364], ["N", 0.8333, 1.0, 0.364], ["N", 0.6667, 0.1667, 0.364], ["N", 0.8333, 0.5, 0.364], ["N", 0.0, 0.8333, 0.364], ["N", 1.0, 0.3333, 0.364], ["H", 0.3333, 1.0, 0.3422], ["H", 0.1667, 0.1667, 0.3422], ["H", 0.3333, 0.5, 0.3422], ["H", 0.5, 0.8333, 0.3422], ["H", 0.6667, 0.6667, 0.3422], ["H", 0.6667, 0.1667, 0.3422], ["H", 0.8333, 0.5, 0.3422], ["H", 0.0, 0.8333, 0.3422], ["H", 1.0, 0.3333, 0.3422], ["Ga", 0.9978, 0.5004, 0.0002], ["Ga", 0.1643, 0.8355, 0.0011], ["Ga", 0.9976, 0.0013, 0.9983], ["Ga", 0.1628, 0.3322, 0.0013], ["Ga", 0.3311, 0.6692, 0.9995], ["Ga", 0.3297, 0.1676, 0.9997], ["Ga", 0.497, 0.5009, 0.9995], ["Ga", 0.664, 0.8348, 0.0008], ["Ga", 0.4967, 0.0021, 0.0012], ["Ga", 0.6603, 0.3325, 0.9989], ["Ga", 0.8266, 0.6627, 0.0001], ["Ga", 0.8334, 0.1675, 0.0001], ["N", 0.164, 0.6682, 0.0135], ["N", 0.3319, 0.0028, 0.0145], ["N", 0.1631, 0.1646, 0.0141], ["N", 0.3306, 0.5021, 0.0134], ["N", 0.4971, 0.836, 0.0145], ["N", 0.4963, 0.3342, 0.0139], ["N", 0.6619, 0.6669, 0.0138], ["N", 0.8329, 0.0006, 0.0136], ["N", 0.6663, 0.1688, 0.0129], ["N", 0.8287, 0.4964, 0.0135], ["N", 0.9925, 0.8316, 0.013], ["N", 0.9981, 0.3347, 0.0143], ["Ga", 0.1667, 0.6669, 0.0552], ["Ga", 0.3334, 0.0007, 0.0557], ["Ga", 0.1662, 0.1659, 0.0554], ["Ga", 0.3335, 0.5007, 0.0552], ["Ga", 0.4996, 0.8336, 0.0556], ["Ga", 0.4996, 0.3334, 0.0553], ["Ga", 0.6659, 0.6665, 0.0554], ["Ga", 0.8339, 0.0001, 0.0552], ["Ga", 0.667, 0.1674, 0.0551], ["Ga", 0.8326, 0.4992, 0.0552], ["Ga", 0.9986, 0.8334, 0.055], ["Ga", 0.9999, 0.3336, 0.0556], ["N", 0.0, 0.5, 0.0692], ["N", 0.1667, 0.8333, 0.0692], ["N", 0.0, 0.0, 0.0692], ["N", 0.1667, 0.3333, 0.0692], ["N", 0.3333, 0.6667, 0.0692], ["N", 0.3333, 0.1667, 0.0692], ["N", 0.5, 0.5, 0.0692], ["N", 0.6667, 0.8333, 0.0692], ["N", 0.5, 0.0, 0.0692], ["N", 0.6667, 0.3333, 0.0692], ["N", 0.8333, 0.6667, 0.0692], ["N", 0.8333, 0.1667, 0.0692], ["Ga", 0.0, 0.5, 0.111], ["Ga", 0.1667, 0.8333, 0.111], ["Ga", 0.0, 0.0, 0.111], ["Ga", 0.1667, 0.3333, 0.111], ["Ga", 0.3333, 0.6667, 0.111], ["Ga", 0.3333, 0.1667, 0.111], ["Ga", 0.5, 0.5, 0.111], ["Ga", 0.6667, 0.8333, 0.111], ["Ga", 0.5, 0.0, 0.111], ["Ga", 0.6667, 0.3333, 0.111], ["Ga", 0.8333, 0.6667, 0.111], ["Ga", 0.8333, 0.1667, 0.111], ["N", 0.1667, 0.6667, 0.1247], ["N", 0.3333, 1.0, 0.1247], ["N", 0.1667, 0.1667, 0.1247], ["N", 0.3333, 0.5, 0.1247], ["N", 0.5, 0.8333, 0.1247], ["N", 0.5, 0.3333, 0.1247], ["N", 0.6667, 0.6667, 0.1247], ["N", 0.8333, 1.0, 0.1247], ["N", 0.6667, 0.1667, 0.1247], ["N", 0.8333, 0.5, 0.1247], ["N", 0.0, 0.8333, 0.1247], ["N", 1.0, 0.3333, 0.1247], ["Ga", 0.1667, 0.6667, 0.1666], ["Ga", 0.3333, 1.0, 0.1666], ["Ga", 0.1667, 0.1667, 0.1666], ["Ga", 0.3333, 0.5, 0.1666], ["Ga", 0.5, 0.8333, 0.1666], ["Ga", 0.5, 0.3333, 0.1666], ["Ga", 0.6667, 0.6667, 0.1666], ["Ga", 0.8333, 1.0, 0.1666], ["Ga", 0.6667, 0.1667, 0.1666], ["Ga", 0.8333, 0.5, 0.1666], ["Ga", 0.0, 0.8333, 0.1666], ["Ga", 1.0, 0.3333, 0.1666], ["N", 0.0, 0.5, 0.1802], ["N", 0.1667, 0.8333, 0.1802], ["N", 0.0, 0.0, 0.1802], ["N", 0.1667, 0.3333, 0.1802], ["N", 0.3333, 0.6667, 0.1802], ["N", 0.3333, 0.1667, 0.1802], ["N", 0.5, 0.5, 0.1802], ["N", 0.6667, 0.8333, 0.1802], ["N", 0.5, 0.0, 0.1802], ["N", 0.6667, 0.3333, 0.1802], ["N", 0.8333, 0.6667, 0.1802], ["N", 0.8333, 0.1667, 0.1802], ["Ga", 0.0, 0.5, 0.2221], ["Ga", 0.1667, 0.8333, 0.2221], ["Ga", 0.0, 0.0, 0.2221], ["Ga", 0.1667, 0.3333, 0.2221], ["Ga", 0.3333, 0.6667, 0.2221], ["Ga", 0.3333, 0.1667, 0.2221], ["Ga", 0.5, 0.5, 0.2221], ["Ga", 0.6667, 0.8333, 0.2221], ["Ga", 0.5, 0.0, 0.2221], ["Ga", 0.6667, 0.3333, 0.2221], ["Ga", 0.8333, 0.6667, 0.2221], ["Ga", 0.8333, 0.1667, 0.2221], ["N", 0.1667, 0.6667, 0.2358], ["N", 0.3333, 1.0, 0.2358], ["N", 0.1667, 0.1667, 0.2358], ["N", 0.3333, 0.5, 0.2358], ["N", 0.5, 0.8333, 0.2358], ["N", 0.5, 0.3333, 0.2358], ["N", 0.6667, 0.6667, 0.2358], ["N", 0.8333, 1.0, 0.2358], ["N", 0.6667, 0.1667, 0.2358], ["N", 0.8333, 0.5, 0.2358], ["N", 0.0, 0.8333, 0.2358], ["N", 1.0, 0.3333, 0.2358], ["H", 0.3333, 1.0, 0.2576], ["H", 0.1667, 0.1667, 0.2576], ["H", 0.3333, 0.5, 0.2576], ["H", 0.5, 0.8333, 0.2576], ["H", 0.6667, 0.6667, 0.2576], ["H", 0.6667, 0.1667, 0.2576], ["H", 0.8333, 0.5, 0.2576], ["H", 0.0, 0.8333, 0.2576], ["H", 1.0, 0.3333, 0.2576], ["O", 0.8488, 0.1852, 0.6413], ["O", 0.7051, 0.045, 0.7291], ["O", 0.739, 0.7486, 0.6905], ["Ti", 0.6295, 0.6862, 0.6567], ["O", 0.5374, 0.9758, 0.8592], ["O", 0.0017, 0.5019, 0.9612], ["O", 0.9342, 0.0759, 0.6925], ["Ti", 0.0745, 0.1115, 0.7858], ["O", 0.831, 0.6176, 0.7269], ["Ti", 0.2978, 0.4911, 0.6593], ["O", 0.5318, 0.7813, 0.7846], ["O", 0.0131, 0.0255, 0.958], ["Ti", 0.3172, 0.3672, 0.9399], ["Ti", 0.4413, 0.4941, 0.7086], ["O", 0.6175, 0.3123, 0.9594], ["O", 0.84, 0.5095, 0.6819], ["O", 0.9633, 0.4659, 0.637], ["Ti", 0.0724, 0.7405, 0.8872], ["O", 0.2711, 0.3853, 0.6925], ["Ti", 0.8628, 0.1903, 0.8218], ["O", 0.1545, 0.3303, 0.64], ["O", 0.4632, 0.3325, 0.9143], ["O", 0.2592, 0.1191, 0.777], ["Nb", 0.3178, 0.975, 0.7659], ["O", 0.6374, 0.528, 0.8487], ["Ti", 0.4186, 0.0045, 0.8788], ["O", 0.3237, 0.1653, 0.9599], ["O", 0.8613, 0.1748, 0.9612], ["O", 0.7883, 0.6657, 0.6433], ["O", 0.6495, 0.8508, 0.9623], ["O", 0.7375, 0.3193, 0.7434], ["Ti", 0.3429, 0.1516, 0.8154], ["O", 0.6837, 0.6171, 0.9071], ["Ti", 0.6693, 0.3012, 0.7831], ["O", 0.5323, 0.1285, 0.769], ["O", 0.9885, 0.1127, 0.7505], ["O", 0.0503, 0.8468, 0.9128], ["O", 0.5933, 0.1911, 0.6921], ["O", 0.4342, 0.9288, 0.6396], ["O", 0.3776, 0.2028, 0.6382], ["O", 0.1497, 0.7879, 0.6379], ["O", 0.3157, 0.0489, 0.9131], ["O", 0.7075, 0.4866, 0.7799], ["O", 0.7021, 0.6884, 0.797], ["Ti", 0.9518, 0.4463, 0.926], ["Ti", 0.5864, 0.4987, 0.8119], ["Ti", 0.214, 0.9464, 0.7054], ["O", 0.2865, 0.7852, 0.7662], ["O", 0.5467, 0.54, 0.7431], ["O", 0.331, 0.9854, 0.808], ["Ti", 0.7276, 0.8619, 0.7878], ["O", 0.5246, 0.2953, 0.8092], ["Nb", 0.2166, 0.3959, 0.8268], ["O", 0.7701, 0.8353, 0.75], ["O", 0.4828, 0.4809, 0.9597], ["O", 0.8235, 0.0271, 0.9109], ["O", 0.0358, 0.2541, 0.8024], ["O", 0.7571, 0.0306, 0.803], ["O", 0.0002, 0.3157, 0.9133], ["O", 0.6525, 0.8301, 0.6375], ["Ti", 0.5045, 0.8467, 0.9455], ["Ti", 0.4743, 0.2417, 0.6708], ["O", 0.2806, 0.5551, 0.8553], ["O", 0.6586, 0.3138, 0.6414], ["Ti", 0.6028, 0.1331, 0.7274], ["O", 0.8904, 0.3262, 0.6953], ["O", 0.713, 0.8223, 0.8645], ["O", 0.2884, 0.4648, 0.9128], ["O", 0.3099, 0.1169, 0.6907], ["Nb", 0.6896, 0.9631, 0.8804], ["O", 0.2025, 0.1972, 0.8207], ["Ti", 0.8274, 0.3532, 0.6594], ["O", 0.1665, 0.3198, 0.9621], ["Ti", 0.8499, 0.0103, 0.7267], ["O", 0.4149, 0.4663, 0.8115], ["O", 0.9946, 0.0344, 0.6376], ["O", 0.1639, 0.8784, 0.9636], ["O", 0.3711, 0.1297, 0.8585], ["O", 0.4054, 0.0097, 0.7281], ["O", 0.1714, 0.178, 0.9141], ["Ti", 0.8727, 0.451, 0.7177], ["O", 0.779, 0.6145, 0.9625], ["O", 0.0497, 0.5585, 0.731], ["O", 0.9205, 0.7009, 0.8653], ["O", 0.4704, 0.6315, 0.6832], ["O", 0.7962, 0.4527, 0.9181], ["Ti", 0.1518, 0.9906, 0.9389], ["O", 0.4707, 0.5203, 0.6378], ["Ti", 0.3533, 0.6676, 0.7746], ["Ti", 0.2194, 0.6427, 0.7152], ["O", 0.2696, 0.8136, 0.6951], ["O", 0.5264, 0.8654, 0.9072], ["O", 0.2454, 0.845, 0.8738], ["O", 0.0826, 0.5741, 0.8985], ["O", 0.2017, 0.5724, 0.6805], ["Ti", 0.4855, 0.1533, 0.9378], ["O", 0.3339, 0.5982, 0.7368], ["O", 0.3096, 0.6412, 0.6345], ["O", 0.9424, 0.9532, 0.7974], ["O", 0.2299, 0.5293, 0.7985], ["O", 0.1548, 0.9177, 0.7427], ["Ti", 0.8659, 0.6949, 0.6846], ["O", 0.0617, 0.3361, 0.854], ["O", 0.4936, 0.0092, 0.9602], ["O", 0.0346, 0.8418, 0.6892], ["O", 0.5215, 0.4082, 0.6894], ["O", 0.352, 0.7025, 0.9608], ["O", 0.788, 0.2943, 0.808], ["Nb", 0.3224, 0.2262, 0.8879], ["Ti", 0.7217, 0.6319, 0.7543], ["Ti", 0.7451, 0.6727, 0.8719], ["O", 0.562, 0.1327, 0.906], ["Ti", 0.6718, 0.4976, 0.9363], ["O", 0.8067, 0.1208, 0.858], ["Ti", 0.1676, 0.463, 0.884], ["Ti", 0.9614, 0.1521, 0.9348], ["O", 0.3034, 0.3414, 0.8637], ["Ti", 0.2868, 0.7783, 0.6549], ["Ti", 0.9892, 0.1616, 0.6581]]}, "structure_after_r2scan": {"lattice_angstrom": [[9.567, 5.524, 0.0], [-9.567, 5.524, 0.0], [0.0, 0.0, 46.779]], "sites_fractional": [["Ga", 0.9991, 0.4976, 0.5985], ["Ga", 0.1651, 0.8288, 0.5997], ["Ga", 0.0002, 0.0005, 0.5992], ["Ga", 0.165, 0.3304, 0.5992], ["Ga", 0.3327, 0.6621, 0.5962], ["Ga", 0.3385, 0.1685, 0.601], ["Ga", 0.4971, 0.4982, 0.5988], ["Ga", 0.6652, 0.833, 0.5984], ["Ga", 0.4934, 0.9917, 0.6017], ["Ga", 0.6642, 0.3303, 0.6014], ["Ga", 0.8296, 0.6637, 0.6025], ["Ga", 0.8328, 0.1652, 0.6008], ["N", 0.1644, 0.663, 0.5848], ["N", 0.3311, 0.9983, 0.5868], ["N", 0.1703, 0.1661, 0.5865], ["N", 0.3298, 0.4937, 0.5847], ["N", 0.4992, 0.8318, 0.5851], ["N", 0.5032, 0.335, 0.586], ["N", 0.6665, 0.6653, 0.5861], ["N", 0.8329, 0.0004, 0.5861], ["N", 0.6628, 0.1609, 0.588], ["N", 0.8303, 0.4991, 0.587], ["N", 0.997, 0.8303, 0.5878], ["N", 0.9986, 0.3293, 0.5857], ["Ga", 0.1659, 0.6662, 0.5437], ["Ga", 0.3334, 0.0001, 0.5449], ["Ga", 0.168, 0.167, 0.5446], ["Ga", 0.3328, 0.4986, 0.5435], ["Ga", 0.5005, 0.8342, 0.5439], ["Ga", 0.5008, 0.3336, 0.5445], ["Ga", 0.6672, 0.6663, 0.5445], ["Ga", 0.8333, 0.0007, 0.5443], ["Ga", 0.6659, 0.1656, 0.5454], ["Ga", 0.8321, 0.5001, 0.545], ["Ga", 0.9991, 0.8323, 0.545], ["Ga", 0.9999, 0.3326, 0.5442], ["N", 0.0, 0.5, 0.5306], ["N", 0.1667, 0.8333, 0.5306], ["N", 0.0, 0.0, 0.5306], ["N", 0.1667, 0.3333, 0.5306], ["N", 0.3333, 0.6667, 0.5306], ["N", 0.3333, 0.1667, 0.5306], ["N", 0.5, 0.5, 0.5306], ["N", 0.6667, 0.8333, 0.5306], ["N", 0.5, 0.0, 0.5306], ["N", 0.6667, 0.3333, 0.5306], ["N", 0.8333, 0.6667, 0.5306], ["N", 0.8333, 0.1667, 0.5306], ["Ga", 0.0, 0.5, 0.4888], ["Ga", 0.1667, 0.8333, 0.4888], ["Ga", 0.0, 0.0, 0.4888], ["Ga", 0.1667, 0.3333, 0.4888], ["Ga", 0.3333, 0.6667, 0.4888], ["Ga", 0.3333, 0.1667, 0.4888], ["Ga", 0.5, 0.5, 0.4888], ["Ga", 0.6667, 0.8333, 0.4888], ["Ga", 0.5, 0.0, 0.4888], ["Ga", 0.6667, 0.3333, 0.4888], ["Ga", 0.8333, 0.6667, 0.4888], ["Ga", 0.8333, 0.1667, 0.4888], ["N", 0.1667, 0.6667, 0.4751], ["N", 0.3333, 1.0, 0.4751], ["N", 0.1667, 0.1667, 0.4751], ["N", 0.3333, 0.5, 0.4751], ["N", 0.5, 0.8333, 0.4751], ["N", 0.5, 0.3333, 0.4751], ["N", 0.6667, 0.6667, 0.4751], ["N", 0.8333, 1.0, 0.4751], ["N", 0.6667, 0.1667, 0.4751], ["N", 0.8333, 0.5, 0.4751], ["N", 0.0, 0.8333, 0.4751], ["N", 1.0, 0.3333, 0.4751], ["Ga", 0.1667, 0.6667, 0.4332], ["Ga", 0.3333, 1.0, 0.4332], ["Ga", 0.1667, 0.1667, 0.4332], ["Ga", 0.3333, 0.5, 0.4332], ["Ga", 0.5, 0.8333, 0.4332], ["Ga", 0.5, 0.3333, 0.4332], ["Ga", 0.6667, 0.6667, 0.4332], ["Ga", 0.8333, 1.0, 0.4332], ["Ga", 0.6667, 0.1667, 0.4332], ["Ga", 0.8333, 0.5, 0.4332], ["Ga", 0.0, 0.8333, 0.4332], ["Ga", 1.0, 0.3333, 0.4332], ["N", 0.0, 0.5, 0.4196], ["N", 0.1667, 0.8333, 0.4196], ["N", 0.0, 0.0, 0.4196], ["N", 0.1667, 0.3333, 0.4196], ["N", 0.3333, 0.6667, 0.4196], ["N", 0.3333, 0.1667, 0.4196], ["N", 0.5, 0.5, 0.4196], ["N", 0.6667, 0.8333, 0.4196], ["N", 0.5, 0.0, 0.4196], ["N", 0.6667, 0.3333, 0.4196], ["N", 0.8333, 0.6667, 0.4196], ["N", 0.8333, 0.1667, 0.4196], ["Ga", 0.0, 0.5, 0.3777], ["Ga", 0.1667, 0.8333, 0.3777], ["Ga", 0.0, 0.0, 0.3777], ["Ga", 0.1667, 0.3333, 0.3777], ["Ga", 0.3333, 0.6667, 0.3777], ["Ga", 0.3333, 0.1667, 0.3777], ["Ga", 0.5, 0.5, 0.3777], ["Ga", 0.6667, 0.8333, 0.3777], ["Ga", 0.5, 0.0, 0.3777], ["Ga", 0.6667, 0.3333, 0.3777], ["Ga", 0.8333, 0.6667, 0.3777], ["Ga", 0.8333, 0.1667, 0.3777], ["N", 0.1667, 0.6667, 0.364], ["N", 0.3333, 1.0, 0.364], ["N", 0.1667, 0.1667, 0.364], ["N", 0.3333, 0.5, 0.364], ["N", 0.5, 0.8333, 0.364], ["N", 0.5, 0.3333, 0.364], ["N", 0.6667, 0.6667, 0.364], ["N", 0.8333, 1.0, 0.364], ["N", 0.6667, 0.1667, 0.364], ["N", 0.8333, 0.5, 0.364], ["N", 0.0, 0.8333, 0.364], ["N", 1.0, 0.3333, 0.364], ["H", 0.3333, 1.0, 0.3422], ["H", 0.1667, 0.1667, 0.3422], ["H", 0.3333, 0.5, 0.3422], ["H", 0.5, 0.8333, 0.3422], ["H", 0.6667, 0.6667, 0.3422], ["H", 0.6667, 0.1667, 0.3422], ["H", 0.8333, 0.5, 0.3422], ["H", 0.0, 0.8333, 0.3422], ["H", 1.0, 0.3333, 0.3422], ["Ga", 0.0025, 0.503, 0.0006], ["Ga", 0.1687, 0.8381, 0.001], ["Ga", 0.0029, 0.0034, 0.9978], ["Ga", 0.1672, 0.334, 0.0008], ["Ga", 0.3355, 0.6723, 0.9988], ["Ga", 0.3347, 0.1699, 0.9999], ["Ga", 0.5015, 0.5021, 0.9997], ["Ga", 0.668, 0.8366, 0.0004], ["Ga", 0.5015, 0.0045, 0.0012], ["Ga", 0.6659, 0.3352, 0.9997], ["Ga", 0.8313, 0.665, 0.0001], ["Ga", 0.8377, 0.1692, 0.0006], ["N", 0.1692, 0.6713, 0.0134], ["N", 0.3367, 0.0053, 0.0144], ["N", 0.1672, 0.1667, 0.0139], ["N", 0.3345, 0.5044, 0.0128], ["N", 0.5014, 0.8377, 0.0142], ["N", 0.5008, 0.3359, 0.0141], ["N", 0.6661, 0.669, 0.0135], ["N", 0.8373, 0.0018, 0.0133], ["N", 0.6709, 0.1704, 0.0132], ["N", 0.8337, 0.4993, 0.0137], ["N", 0.9973, 0.8343, 0.0128], ["N", 0.0029, 0.3366, 0.0141], ["Ga", 0.1675, 0.6674, 0.0552], ["Ga", 0.334, 0.0012, 0.0557], ["Ga", 0.1666, 0.1661, 0.0553], ["Ga", 0.3337, 0.5009, 0.0549], ["Ga", 0.4999, 0.8337, 0.0555], ["Ga", 0.4999, 0.3335, 0.0554], ["Ga", 0.6663, 0.6668, 0.0553], ["Ga", 0.8344, 0.0001, 0.0551], ["Ga", 0.6674, 0.1674, 0.0553], ["Ga", 0.8332, 0.4996, 0.0554], ["Ga", 0.9992, 0.8339, 0.0549], ["Ga", 0.0006, 0.3339, 0.0556], ["N", 0.0, 0.5, 0.0692], ["N", 0.1667, 0.8333, 0.0692], ["N", 0.0, 0.0, 0.0692], ["N", 0.1667, 0.3333, 0.0692], ["N", 0.3333, 0.6667, 0.0692], ["N", 0.3333, 0.1667, 0.0692], ["N", 0.5, 0.5, 0.0692], ["N", 0.6667, 0.8333, 0.0692], ["N", 0.5, 0.0, 0.0692], ["N", 0.6667, 0.3333, 0.0692], ["N", 0.8333, 0.6667, 0.0692], ["N", 0.8333, 0.1667, 0.0692], ["Ga", 0.0, 0.5, 0.111], ["Ga", 0.1667, 0.8333, 0.111], ["Ga", 0.0, 0.0, 0.111], ["Ga", 0.1667, 0.3333, 0.111], ["Ga", 0.3333, 0.6667, 0.111], ["Ga", 0.3333, 0.1667, 0.111], ["Ga", 0.5, 0.5, 0.111], ["Ga", 0.6667, 0.8333, 0.111], ["Ga", 0.5, 0.0, 0.111], ["Ga", 0.6667, 0.3333, 0.111], ["Ga", 0.8333, 0.6667, 0.111], ["Ga", 0.8333, 0.1667, 0.111], ["N", 0.1667, 0.6667, 0.1247], ["N", 0.3333, 1.0, 0.1247], ["N", 0.1667, 0.1667, 0.1247], ["N", 0.3333, 0.5, 0.1247], ["N", 0.5, 0.8333, 0.1247], ["N", 0.5, 0.3333, 0.1247], ["N", 0.6667, 0.6667, 0.1247], ["N", 0.8333, 1.0, 0.1247], ["N", 0.6667, 0.1667, 0.1247], ["N", 0.8333, 0.5, 0.1247], ["N", 0.0, 0.8333, 0.1247], ["N", 1.0, 0.3333, 0.1247], ["Ga", 0.1667, 0.6667, 0.1666], ["Ga", 0.3333, 1.0, 0.1666], ["Ga", 0.1667, 0.1667, 0.1666], ["Ga", 0.3333, 0.5, 0.1666], ["Ga", 0.5, 0.8333, 0.1666], ["Ga", 0.5, 0.3333, 0.1666], ["Ga", 0.6667, 0.6667, 0.1666], ["Ga", 0.8333, 1.0, 0.1666], ["Ga", 0.6667, 0.1667, 0.1666], ["Ga", 0.8333, 0.5, 0.1666], ["Ga", 0.0, 0.8333, 0.1666], ["Ga", 1.0, 0.3333, 0.1666], ["N", 0.0, 0.5, 0.1802], ["N", 0.1667, 0.8333, 0.1802], ["N", 0.0, 0.0, 0.1802], ["N", 0.1667, 0.3333, 0.1802], ["N", 0.3333, 0.6667, 0.1802], ["N", 0.3333, 0.1667, 0.1802], ["N", 0.5, 0.5, 0.1802], ["N", 0.6667, 0.8333, 0.1802], ["N", 0.5, 0.0, 0.1802], ["N", 0.6667, 0.3333, 0.1802], ["N", 0.8333, 0.6667, 0.1802], ["N", 0.8333, 0.1667, 0.1802], ["Ga", 0.0, 0.5, 0.2221], ["Ga", 0.1667, 0.8333, 0.2221], ["Ga", 0.0, 0.0, 0.2221], ["Ga", 0.1667, 0.3333, 0.2221], ["Ga", 0.3333, 0.6667, 0.2221], ["Ga", 0.3333, 0.1667, 0.2221], ["Ga", 0.5, 0.5, 0.2221], ["Ga", 0.6667, 0.8333, 0.2221], ["Ga", 0.5, 0.0, 0.2221], ["Ga", 0.6667, 0.3333, 0.2221], ["Ga", 0.8333, 0.6667, 0.2221], ["Ga", 0.8333, 0.1667, 0.2221], ["N", 0.1667, 0.6667, 0.2358], ["N", 0.3333, 1.0, 0.2358], ["N", 0.1667, 0.1667, 0.2358], ["N", 0.3333, 0.5, 0.2358], ["N", 0.5, 0.8333, 0.2358], ["N", 0.5, 0.3333, 0.2358], ["N", 0.6667, 0.6667, 0.2358], ["N", 0.8333, 1.0, 0.2358], ["N", 0.6667, 0.1667, 0.2358], ["N", 0.8333, 0.5, 0.2358], ["N", 0.0, 0.8333, 0.2358], ["N", 1.0, 0.3333, 0.2358], ["H", 0.3333, 1.0, 0.2576], ["H", 0.1667, 0.1667, 0.2576], ["H", 0.3333, 0.5, 0.2576], ["H", 0.5, 0.8333, 0.2576], ["H", 0.6667, 0.6667, 0.2576], ["H", 0.6667, 0.1667, 0.2576], ["H", 0.8333, 0.5, 0.2576], ["H", 0.0, 0.8333, 0.2576], ["H", 1.0, 0.3333, 0.2576], ["O", 0.858, 0.1849, 0.6413], ["O", 0.7361, 0.0557, 0.7297], ["O", 0.7569, 0.746, 0.6901], ["Ti", 0.6461, 0.6825, 0.6566], ["O", 0.5722, 0.9953, 0.8575], ["O", 0.0163, 0.5083, 0.9618], ["O", 0.9615, 0.0833, 0.6934], ["Ti", 0.1036, 0.1185, 0.7885], ["O", 0.8585, 0.624, 0.7267], ["Ti", 0.3128, 0.4893, 0.6604], ["O", 0.558, 0.7807, 0.784], ["O", 0.0269, 0.0304, 0.9574], ["Ti", 0.3313, 0.3587, 0.941], ["Ti", 0.4646, 0.4926, 0.7085], ["O", 0.636, 0.3205, 0.9602], ["O", 0.8545, 0.5085, 0.682], ["O", 0.9731, 0.4664, 0.6369], ["Ti", 0.0987, 0.7494, 0.887], ["O", 0.293, 0.3822, 0.6925], ["Ti", 0.8818, 0.1879, 0.8187], ["O", 0.1645, 0.3311, 0.6403], ["O", 0.4906, 0.3327, 0.9157], ["O", 0.2822, 0.1171, 0.7793], ["Nb", 0.3472, 0.9812, 0.7671], ["O", 0.6675, 0.5382, 0.8483], ["Ti", 0.451, 0.9976, 0.8814], ["O", 0.3355, 0.176, 0.9599], ["O", 0.8716, 0.1766, 0.9617], ["O", 0.8, 0.6619, 0.6425], ["O", 0.6552, 0.8542, 0.9615], ["O", 0.7642, 0.3235, 0.7431], ["Ti", 0.376, 0.1571, 0.8179], ["O", 0.7032, 0.6199, 0.9067], ["Ti", 0.6966, 0.3089, 0.7828], ["O", 0.5568, 0.1394, 0.7681], ["O", 0.023, 0.1254, 0.7524], ["O", 0.074, 0.8568, 0.9117], ["O", 0.6198, 0.1986, 0.6921], ["O", 0.4494, 0.9373, 0.6396], ["O", 0.3887, 0.2034, 0.6385], ["O", 0.1652, 0.7901, 0.638], ["O", 0.3404, 0.0516, 0.9143], ["O", 0.7324, 0.4917, 0.779], ["O", 0.732, 0.6941, 0.796], ["Ti", 0.9717, 0.4565, 0.9263], ["Ti", 0.6161, 0.5063, 0.8116], ["Ti", 0.2377, 0.9454, 0.7063], ["O", 0.3115, 0.7903, 0.7689], ["O", 0.5747, 0.5472, 0.7423], ["O", 0.3717, 0.9965, 0.8087], ["Ti", 0.7538, 0.8669, 0.7869], ["O", 0.5551, 0.3017, 0.8098], ["Nb", 0.2529, 0.4063, 0.8295], ["O", 0.8006, 0.8453, 0.7496], ["O", 0.4933, 0.4811, 0.9601], ["O", 0.8414, 0.0388, 0.9107], ["O", 0.0639, 0.2611, 0.8049], ["O", 0.7742, 0.0385, 0.7978], ["O", 0.0204, 0.3256, 0.9148], ["O", 0.6639, 0.8261, 0.6378], ["Ti", 0.513, 0.8547, 0.9448], ["Ti", 0.4944, 0.2421, 0.6702], ["O", 0.3141, 0.5633, 0.857], ["O", 0.6692, 0.3122, 0.6411], ["Ti", 0.6262, 0.1359, 0.7274], ["O", 0.9146, 0.3297, 0.6944], ["O", 0.7352, 0.8279, 0.8651], ["O", 0.3134, 0.4621, 0.913], ["O", 0.3374, 0.1163, 0.6915], ["Nb", 0.7175, 0.9743, 0.8796], ["O", 0.2325, 0.2035, 0.8225], ["Ti", 0.8392, 0.3526, 0.6595], ["O", 0.1741, 0.3175, 0.9613], ["Ti", 0.8845, 0.0265, 0.7283], ["O", 0.444, 0.4717, 0.8102], ["O", 0.0029, 0.0357, 0.6377], ["O", 0.1779, 0.8845, 0.9635], ["O", 0.3973, 0.1276, 0.8597], ["O", 0.4318, 0.004, 0.7287], ["O", 0.1967, 0.181, 0.9127], ["Ti", 0.8968, 0.4529, 0.7173], ["O", 0.7938, 0.6221, 0.9621], ["O", 0.0723, 0.5616, 0.7314], ["O", 0.9472, 0.708, 0.865], ["O", 0.4877, 0.6294, 0.6838], ["O", 0.8136, 0.4568, 0.918], ["Ti", 0.1709, 0.9979, 0.9385], ["O", 0.482, 0.5192, 0.6378], ["Ti", 0.3764, 0.6706, 0.776], ["Ti", 0.2415, 0.6408, 0.7155], ["O", 0.2897, 0.8108, 0.695], ["O", 0.5362, 0.8866, 0.9053], ["O", 0.273, 0.8483, 0.8736], ["O", 0.1056, 0.5837, 0.8993], ["O", 0.2141, 0.563, 0.6815], ["Ti", 0.508, 0.1642, 0.9373], ["O", 0.3543, 0.6009, 0.7382], ["O", 0.3247, 0.645, 0.6353], ["O", 0.9659, 0.9618, 0.7996], ["O", 0.2571, 0.5343, 0.8009], ["O", 0.1832, 0.9222, 0.7433], ["Ti", 0.8865, 0.6961, 0.6853], ["O", 0.1077, 0.3353, 0.8592], ["O", 0.5074, 0.015, 0.9604], ["O", 0.0567, 0.8431, 0.6899], ["O", 0.5458, 0.4116, 0.6883], ["O", 0.3607, 0.7108, 0.96], ["O", 0.8197, 0.3063, 0.8072], ["Nb", 0.3535, 0.2309, 0.8877], ["Ti", 0.749, 0.6389, 0.7539], ["Ti", 0.7717, 0.6801, 0.8722], ["O", 0.5915, 0.1484, 0.9065], ["Ti", 0.6891, 0.5004, 0.9363], ["O", 0.8403, 0.1205, 0.8552], ["Ti", 0.1964, 0.4729, 0.8861], ["Ti", 0.9793, 0.1624, 0.9365], ["O", 0.3601, 0.3562, 0.8629], ["Ti", 0.3051, 0.7843, 0.6547], ["Ti", 0.0003, 0.1643, 0.6582]]}, "definitions": "The barrier for holes is the channel's valence edge less the insulator's, and that for electrons is the insulator's conduction edge less the channel's. By our own rule, the glass's valence edge passes over one filled level for every 20 anions, which in oxides usually puts it 0.2 to 0.7 eV under the highest, and with nitrogen can put it further. Its conduction edge passes over up to as many empty levels that are spread over fewer than ten atoms.", "run_times": ["r²SCAN and HSE06 on the channel's crystal (4 atoms): 11 s on 16 vCPUs (Intel Xeon).", "melt, quench and vibrations of the glass with PET-MAD, 6 runs (107 atoms): 1,034 to 2,140 s each on 4 vCPUs (AMD EPYC, Intel Xeon).", "r²SCAN relaxation of the glass in the DFT code, 6 runs (107 atoms): 153 to 2,472 s each on 16 vCPUs (AMD EPYC, Intel Xeon).", "levels of the glass in the DFT code, once with HSE06 and twice with dielectric-dependent PBE0, 6 runs (107 atoms): 268 to 558 s each on 16 vCPUs (AMD EPYC, Intel Xeon).", "melt and quench of the insulator on the channel with PET-MAD, 10 runs (287 atoms): 1,084 to 1,875 s each on 16 vCPUs (AMD EPYC).", "r²SCAN relaxation of the stack in the DFT code, 10 runs (377 atoms): 315 to 702 s each on 16 vCPUs (AMD EPYC, Intel Xeon)."]}